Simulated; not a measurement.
{"formula": "AgBi2SbO6", "space_group": "R3", "property": "Pockels effect", "method": {"name": "r²SCAN perturbation theory for χ⁽²⁾, the Raman tensors, the Born charges and the vibrations at Γ, in a clamped cell at 0 K and at low optical frequency", "program": "The DFT code, with our own scripts for combining those by Veithen, Gonze and Ghosez's formula", "known_error": "In our tests on ten bulk crystals with gaps over 1.5 eV in r²SCAN, a main entry was typically 16% from the measured one and 0.6 to 1.3 times it, but three or four times off against films of AlN and GaN, and other entries were rougher."}, "notes": ["r is in Voigt's notation, with x along a and z along c. Symmetry gives the entries that aren't listed, and all change sign in the inverted crystal.", "Each largest value is over all polarisations of the light and directions of the field. The field's sense, which isn't given, is the one that makes r positive, and its parts' signs follow that.", "A field E changes the refractive index n by −n³rE/2.", "Where a cation has a lone pair, as Pb, Bi and Sn can, r²SCAN can greatly overstate the polar distortion, as it did in PbTiO₃ and Sn₂P₂S₆.", "The tests that give the known error had no compound of Bi.", "The values leave out spin–orbit coupling.", "The remaining notes are on the crystal's structure and ground state.", "r²SCAN puts Cu's and Ag's filled d levels too high, so such a compound's gap is typically 0.8 to 1.5 eV too narrow, and can close.", "With spin–orbit coupling a gap in r²SCAN is usually too narrow, so it needn't be nearer the real one than the gap without."], "caution": "The crystal's structure or ground state is in some doubt; see the notes after the results.", "values": {"largest_r_pm_per_V": 12.1, "largest_n3r_pm_per_V": 158, "largest_n3r_over_the_permittivity_along_the_field_pm_per_V": 5.74, "of_the_largest_r": {"light_polarised": "at θ = 59° from z and φ = −47° from x", "field": "at θ = 53° from z and φ = −25° from x", "electrons_part_pm_per_V": 1.15, "ions_part_pm_per_V": 10.9, "clamped_permittivity_along_the_field": 30.5, "vibrations_that_give_most": [{"frequency_cm-1": 160, "part_pm_per_V": 3.58, "kinetic_energy": "47% on O, 34% on Bi and 19% on Sb"}, {"frequency_cm-1": 79, "part_pm_per_V": 3.33, "kinetic_energy": "78% on Bi and 10% on Ag"}, {"frequency_cm-1": 144, "part_pm_per_V": 2.2, "kinetic_energy": "39% on Bi, 29% on O and 23% on Sb"}]}, "of_the_largest_n3r_over_the_permittivity": {"light_polarised": "at θ = 66° from z and φ = −47° from x", "field": "at θ = 28° from z and φ = −25° from x", "refractive_index": 2.361, "r_pm_per_V": 11.0, "electrons_part_pm_per_V": 0.99, "ions_part_pm_per_V": 9.98, "clamped_permittivity_along_the_field": 25.2, "vibrations_that_give_most": [{"frequency_cm-1": 160, "part_pm_per_V": 5.3, "kinetic_energy": "47% on O, 34% on Bi and 19% on Sb"}, {"frequency_cm-1": 79, "part_pm_per_V": 1.9, "kinetic_energy": "78% on Bi and 10% on Ag"}]}, "r_pm_per_V": {"r13": 7.85, "r51": 6.04, "r33": 5.87, "r22": 4.58, "r11": -2.63, "r41": -2.44}, "electrons_parts_pm_per_V": {"r13": 0.65, "r51": 0.7, "r33": 0.26, "r22": 0.68, "r11": -0.09, "r41": 0.0}, "ions_parts_pm_per_V": {"r13": 7.2, "r51": 5.34, "r33": 5.61, "r22": 3.91, "r11": -2.53, "r41": -2.44}, "refractive_indices_for_light_polarised": {"across c": 2.376, "along c": 2.291}}, "structure": {"cell": {"a": 5.919, "c": 14.529}, "sites": [["Ag", "3a", 0, 0, 0], ["Bi", "3a", 0, 0, 0.2413], ["Bi", "3a", 0, 0, 0.7535], ["Sb", "3a", 0, 0, 0.4536], ["O", "9b", -0.003, 0.7442, 0.3583], ["O", "9b", 0.0143, 0.4111, 0.1855]], "relaxed_in": "r²SCAN", "starting_structure": "a calculated one from the Alexandria database"}, "ground_state": {"method": "r²SCAN", "program": "dft", "energy_above_hull_meV_per_atom": 71, "magnetic_order": "none"}, "notes_on_the_results": {"notes": ["The electrons' response keeps r²SCAN's own gap, which is about 3.1 eV on its k-mesh, though a mesh can miss the band edges. The cell is clamped, as above its acoustic resonances, so the part that a piezoelectric strain adds is left out.", "The product n³r is largest for about the same light and field as r.", "The remaining notes are on the crystal's structure and ground state.", "In a separate calculation of its elastic constants at 0 K, a strain lowered the structure's energy, so it came out mechanically unstable. These values are for it undistorted."]}, "run_times": {"this_property": ["r²SCAN DFPT Raman tensors and χ⁽²⁾ with their ground state (10 atoms, 3×3×3 k-mesh, 5×5×5 k-mesh for the density and further k-points of its own for the field's response): 41 s on 16 vCPUs (Intel Xeon).", "r²SCAN DFPT Γ-point phonons, permittivity and Born charges with their ground state (10 atoms, 4×4×4 k-mesh, further k-points of its own for the field's response): 30 s on 16 vCPUs (Intel Xeon).", "Together these used 19 vCPU-minutes."]}}